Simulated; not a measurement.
{"formula": "Rb2PbMgCl6", "space_group": "Fm-3m", "property": "orbital make-up of the electronic states", "method": {"name": "r²SCAN+rVV10, with Löwdin's projections of the states", "program": "our DFT code", "known_error": "In our tests on 61 crystals, our DFT code and VASP agreed within 0.05 eV on a centre and 1 point on a share nine times in ten, but another choice of orbitals often changes a share by 10 to 60% of itself, and typically moves a centre by 0.1 eV, or by 0.3 for an early metal's d and 0.7 for a metal's p."}, "notes": ["Our DFT code projects the states on free atoms' orbitals, made orthogonal by Löwdin's method, and our own script averages over energy, so counts and shares are approximate.", "A shell's centre is the mean energy of the middle 80% of its filled states, over all its element's atoms, and its marks are the means around their 10% and 90% points. Its count includes its share of the bonds, so a formally empty shell has one too.", "Energies are from the valence-band top, and states are counted down to −17 eV. A shell may have gaps between its marks, so its centre is a mean and needn't be a level. Weight in a distant band can pull a mark far out, and the centre too.", "The shares of the highest filled and the lowest empty state are means over any states that are degenerate with them. Those within 0.3 eV can differ, since a flatter band nearby can outweigh that state.", "The rest of the states lies in shells that aren't named, such as most elements' outer s, or in no orbital, as between the atoms. Most metals' empty p shells aren't projected on, so their neighbours' counts and shares take in part of that weight.", "These states are calculated without spin–orbit coupling, which would split Pb 6p and Rb 4p.", "The remaining notes are on the crystal's structure and ground state.", "Without spin–orbit coupling, the gap in r²SCAN+rVV10 of a halide of Tl or Pb is typically about 10% too narrow.", "With spin–orbit coupling a gap in r²SCAN+rVV10 is usually too narrow, so it needn't be nearer the real one than the gap without."], "values": {"filled_shells": {"Rb 4p": {"electrons_per_atom": 6.0, "centre_eV": -9.44, "lower_mark_eV": -9.5, "upper_mark_eV": -9.4}, "Pb 6s": {"electrons_per_atom": 2.0, "centre_eV": -5.54, "lower_mark_eV": -8.2, "upper_mark_eV": -0.2}, "Pb 6p": {"electrons_per_atom": 1.3, "centre_eV": null, "lower_mark_eV": null, "upper_mark_eV": -1.9}, "Cl 3p": {"electrons_per_atom": 5.7, "centre_eV": -1.74, "lower_mark_eV": -3.2, "upper_mark_eV": -0.8}}, "shares_within_0.3_eV_of_the_valence_band_top_percent": {"Cl 3p": 73, "Pb 6s": 24, "the rest": 3}, "shares_within_0.3_eV_of_the_conduction_band_bottom_percent": {"Pb 6p": 63, "Cl 3p": 6, "the rest": 30}, "shares_of_the_highest_filled_state_percent": {"Cl 3p": 74, "Pb 6s": 24, "the rest": 2}, "shares_of_the_lowest_empty_state_percent": {"Pb 6p": 63, "Cl 3p": 3, "the rest": 34}}, "structure": {"cell": {"a": 10.564}, "sites": [["Rb", "8c", 0.25, 0.25, 0.25], ["Pb", "4a", 0, 0, 0], ["Mg", "4b", 0.5, 0.5, 0.5], ["Cl", "24e", 0.2658, 0, 0]], "relaxed_in": "r²SCAN+rVV10", "starting_structure": "a calculated one from the Alexandria database"}, "ground_state": {"method": "r²SCAN+rVV10", "program": "our DFT code", "energy_above_hull_meV_per_atom": 47, "magnetic_order": "none"}, "notes_on_the_results": {"notes": ["Part of Pb 6p lies far down, among the s bands, which pull its lower mark down to −14.0 eV, and can pull its centre too, which comes out at −5.21 eV, so neither is given as a value.", "The highest energy at which Rb 4p holds most of the states is −9.41 eV, and the next band begins 2.15 eV above that."]}, "run_times": {"this_property": ["Our DFT code, r²SCAN+rVV10 single point with density of states (10 atoms, 4×4×4 k-mesh, 9×9×9 k-mesh for the density of states): 12 s on 16 vCPUs (Intel Xeon)."]}}